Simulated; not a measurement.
{"formula": "C13H20O3", "space_group": "P-1", "property": "Bader charges", "method": {"name": "r²SCAN+rVV10, with Bader's analysis of the density", "program": "our DFT code", "known_error": "In our tests on over 100 crystals, our DFT code's and VASP's mean charges of an element differed by 0.01 e in the median, and by about 0.3 e at most, in perchlorates, where our DFT code's match a calculation with all the electrons."}, "notes": ["Sites are numbered by element in the order of the structure's list, and are given only where an element's atoms differ by 0.05 e or more.", "A Bader charge is not an oxidation state: in a salt it's usually smaller, and in an alloy it also counts how the atoms share the space.", "Our own script averages the atoms' charges, and gives any maximum of the density on a bond between two like atoms of a non-metal or metalloid to those atoms.", "The remaining notes are on the crystal's structure and ground state.", "In a crystal of molecules, the gap in r²SCAN+rVV10 was typically 35 to 45% narrower than by G₀W₀ in our tests."], "values": {"mean_charges_e": {"C": 0.19, "H": 0.05, "O": -1.2}, "charges_of_unlike_sites_e": {"C1": 0.02, "C2": -0.01, "C3": 0.0, "C4": 0.0, "C5": 0.05, "C6": 1.01, "C7": 1.0, "C8": -0.04, "C9": -0.01, "C10": -0.03, "C11": 0.01, "C12": -0.03, "C13": 0.56, "H1": 0.06, "H2": 0.01, "H3": 0.0, "H4": 0.02, "H5": 0.04, "H6": 0.0, "H7": 0.04, "H8": 0.01, "H9": 0.0, "H10": 0.04, "H11": 0.02, "H12": 0.61, "H13": 0.04, "H14": 0.05, "H15": 0.02, "H16": -0.01, "H17": 0.03, "H18": 0.0, "H19": 0.02, "H20": 0.06}, "mean_basin_volumes_Å3": {"C": 7.6, "H": 6.2, "O": 17.1}}, "structure": {"cell": {"a": 5.889, "b": 9.604, "c": 10.702, "alpha": 108.33, "beta": 103.81, "gamma": 91.85}, "sites": [["C", "2i", 0.0104, 0.0633, 0.3686], ["C", "2i", 0.0424, 0.6743, 0.1201], ["C", "2i", 0.0653, 0.0964, 0.7236], ["C", "2i", 0.1044, 0.1531, 0.294], ["C", "2i", 0.136, 0.8277, 0.2218], ["C", "2i", 0.1885, 0.3125, 0.3784], ["C", "2i", 0.2273, 0.925, 0.1519], ["C", "2i", 0.2747, 0.4029, 0.3037], ["C", "2i", 0.3119, 0.0848, 0.2379], ["C", "2i", 0.3316, 0.8136, 0.3396], ["C", "2i", 0.4011, 0.1725, 0.16], ["C", "2i", 0.4335, 0.5791, 0.8318], ["C", "2i", 0.4796, 0.3336, 0.2478], ["H", "2i", 0.0342, 0.846, 0.795], ["H", "2i", 0.0349, 0.3921, 0.8311], ["H", "2i", 0.0919, 0.3199, 0.9674], ["H", "2i", 0.1298, 0.1626, 0.6697], ["H", "2i", 0.1369, 0.886, 0.5969], ["H", "2i", 0.1462, 0.0692, 0.4603], ["H", "2i", 0.1297, 0.4028, 0.2177], ["H", "2i", 0.183, 0.6185, 0.082], ["H", "2i", 0.2113, 0.1004, 0.811], ["H", "2i", 0.2578, 0.7515, 0.3934], ["H", "2i", 0.2608, 0.1666, 0.07], ["H", "2i", 0.2733, 0.5627, 0.5863], ["H", "2i", 0.2923, 0.6322, 0.8716], ["H", "2i", 0.3334, 0.5164, 0.3714], ["H", "2i", 0.3667, 0.4662, 0.7651], ["H", "2i", 0.4137, 0.9202, 0.4138], ["H", "2i", 0.454, 0.0873, 0.3263], ["H", "2i", 0.4269, 0.425, 0.0819], ["H", "2i", 0.4696, 0.7545, 0.3015], ["H", "2i", 0.4523, 0.8758, 0.877], ["O", "2i", 0.1961, 0.362, 0.4996], ["O", "2i", 0.2201, 0.8794, 0.0311], ["O", "2i", 0.3316, 0.6661, 0.6399]], "relaxed_in": "r²SCAN+rVV10", "starting_structure": "a measured one from the Crystallography Open Database"}, "ground_state": {"method": "r²SCAN+rVV10", "program": "our DFT code", "energy_above_hull_meV_per_atom": 110, "magnetic_order": "none"}, "notes_on_the_results": {"notes": ["The remaining notes are on the crystal's structure and ground state.", "Its volume ends 8% smaller than in the measured structure from which it began. The calculation leaves out thermal and zero-point expansion."]}, "run_times": {"this_property": ["Our DFT code, r²SCAN+rVV10 single point with Bader charges (72 atoms, 84 k-points): 37 s on 16 vCPUs (AMD EPYC)."]}}